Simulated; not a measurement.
{"formula": "LiTl2CuSe2", "space_group": "Ibam", "property": "relaxed structure and formation energy", "method": {"name": "r²SCAN+rVV10", "program": "our DFT code", "known_error": "On layered crystals in our tests, it missed measured formation enthalpies by 0.08 eV per atom and volumes by 1.9% on average. Its competing phases and elements may have used any of our builds. Put on one zero, their energies agreed within 0.13 meV per atom in nine of ten, but about one magnetic run in fifty ended in another state."}, "notes": ["A learned potential took the relaxation's first steps, and DFT finished it. No distortion of lower symmetry was looked for, except any that an order of spins or orbitals brings, so the crystal may be unstable against one.", "The values with spin–orbit coupling rest on a further run, with no atom moved. All the others leave it out. In our tests on six compounds, our DFT code and VASP differed by 0.01 eV per atom on average in the coupling's effect on the formation energy.", "The hull is built from a list of measured and predicted phases of these elements, in the same method. Most of those were relaxed by a learned potential and then loosely by DFT, which in a few left the potential's cell as it was.", "In our tests the cohesive energies of 22 transition metals missed by 0.4 eV per atom on average, and a compound carries its elements' errors in proportion.", "Without spin–orbit coupling, which lowers free atoms of Tl, Pb, Bi and Po, the cohesive energy is too high.", "The formation energy is relative to bcc Li, hcp Tl, fcc Cu and trigonal Se.", "Our list of phases has no other structure of this formula, so none was compared.", "r²SCAN+rVV10 puts Cu's and Ag's filled d levels too high, so such a compound's gap is typically 0.6 to 1.1 eV too narrow, and can close.", "With spin–orbit coupling a gap in r²SCAN+rVV10 is usually too narrow, so it needn't be nearer the real one than the gap without."], "caution": "Some of these results are doubtful; see the notes after them.", "structure": {"cell": {"a": 5.795, "b": 16.476, "c": 5.746}, "sites": [["Li", "4a", 0, 0, 0.25], ["Tl", "8j", 0.2441, 0.3262, 0], ["Cu", "4b", 0.5, 0, 0.25], ["Se", "8j", 0.2463, 0.5901, 0]], "relaxed_in": "r²SCAN+rVV10", "before_relaxation": {"source": "a calculated one from the Alexandria database", "space_group": "Ibam", "cell": {"a": 5.931, "b": 16.866, "c": 5.881}, "sites": [["Li", "4a", 0, 0, 0.25], ["Tl", "8j", 0.2432, 0.3323, 0], ["Cu", "4b", 0.5, 0, 0.25], ["Se", "8j", 0.2457, 0.5884, 0]]}}, "values": {"formation_energy_eV_per_atom": -0.592, "energy_above_hull_meV_per_atom": 26, "cohesive_energy_eV_per_atom": 3.24, "band_gap_eV": 0.45, "gap_is_direct": false, "least_direct_gap_eV": 0.72, "density_g_per_cm3": 7.71, "volume_Å3_per_atom": 22.86, "magnetic_order": "none", "formation_energy_with_spin_orbit_eV_per_atom": -0.551, "band_gap_with_spin_orbit_eV": 0.34, "least_direct_gap_with_spin_orbit_eV": 0.63, "dimensions_of_bonding": 2, "is_polar": false, "nearest_neighbours_Å": {"Cu–Se": 2.51, "Li–Se": 2.54, "Tl–Se": 3.16}, "neighbours": {"Li": "4 Se at 2.54 Å, 2 Li at 2.87 Å, 2 Cu at 2.90 Å and 4 Tl at 3.53 Å [LiSe₄ tetrahedron]", "Tl": "4 Se (1 at 3.16, 2 at 3.19 and 1 at 3.26 Å), 2 Cu at 3.50 Å and 2 Li at 3.53 Å [1 more Se at 3.89 Å]", "Cu": "4 Se at 2.51 Å, 2 Cu at 2.87 Å, 2 Li at 2.90 Å and 4 Tl at 3.50 Å [CuSe₄ tetrahedron]", "Se": "2 Cu at 2.51 Å, 2 Li at 2.54 Å and 4 Tl (1 at 3.16, 2 at 3.19 and 1 at 3.26 Å)"}, "shortest_distances_of_other_pairs_Å": {"Tl–Tl": 3.82}, "lowest_mixture_of_other_formulas": [{"formula": "Tl2Se", "space_group": "P3", "share_of_atoms": 0.417, "formation_energy_eV_per_atom": -0.424, "structure_is_by_analogy": true}, {"formula": "TlCu2Se2", "space_group": "I4/mmm", "share_of_atoms": 0.278, "formation_energy_eV_per_atom": -0.312, "structure_is_from": "the Materials Project"}, {"formula": "Li2Se", "space_group": "Fm-3m", "share_of_atoms": 0.25, "formation_energy_eV_per_atom": -1.42, "structure_is_from": "the Materials Project"}, {"formula": "Cu", "share_of_atoms": 0.056}], "energy_above_that_mixture_meV_per_atom": 26}, "notes_on_the_results": {"notes": ["With a gap as narrow as this crystal's, r²SCAN+rVV10 can put the wrong valley lowest, as it does in Ge.", "Through its 4 Se, Li shares edges with 2 Li, 4 Tl and 2 Cu, and corners with 8 Tl and 4 Cu. Through its 4 Se, Tl shares edges with 2 Li, 4 Tl and 2 Cu, and corners with 4 Li, 4 Tl (Tl–Se–Tl 129°) and 4 Cu. Through its 4 Se, Cu shares edges with 2 Li, 4 Tl and 2 Cu, and corners with 4 Li and 8 Tl.", "The strongest bonds, judged by their lengths, form layers, and the shortest contact between those is Tl–Tl at 3.82 Å.", "No moments survive from a start with parallel spins.", "The band gap is indirect, from a point near k = (0, 0.94, 0.28) to a point near k = (0.26, 0, 0). The least direct gap lies at a point near k = (0, 0.01, 0.27). Here k is in the reciprocal axes of the conventional cell."]}, "run_times": {"relaxation_and_ground_state": ["The learned potential PET-MAD, first guess at the structure, which DFT may not use (12 atoms): 12 s on 4 vCPUs (AMD EPYC).", "Our DFT code, r²SCAN+rVV10 single point, 3 runs (12 atoms): from 26 s (32 k-points, spin-polarised) to 32 s (192 k-points) on 4 vCPUs (Intel Xeon), summing to 87 s.", "Our DFT code, r²SCAN+rVV10 relaxation, 2 runs (12 atoms): 12 s (147 k-points, 2 steps) and 27 s (64 k-points, 8 steps) on 16 vCPUs (Intel Xeon).", "Our DFT code, r²SCAN+rVV10 single point with band energies, 3 runs (12 atoms, 120 k-points): from 10 s (bands at 48 k-points) to 20 s (bands at 93 k-points) on 16 vCPUs (Intel Xeon), summing to 44 s.", "Our DFT code, r²SCAN+rVV10+SOC single point with band energies, 2 runs (12 atoms, 72 k-points): 15 s (bands at 11 k-points) and 19 s (with a search for the band edges over many further k-points) on 16 vCPUs (Intel Xeon).", "Together these used 38 vCPU-minutes."]}}